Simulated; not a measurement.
{"formula": "Li4BiGaO6", "space_group": "C2", "property": "spin–orbit splittings at the band edges", "method": {"name": "r²SCAN with spin–orbit coupling", "program": "dft", "known_error": "In our tests on 11 semiconductors with no atom heavier than tellurium, r²SCAN's split-off energies were typically 5% under the measured ones (in Carrier and Wei, arXiv:cond-mat/0403409), while its gaps are usually too narrow, and its spin splittings have had only one test against measurement (Sakano et al., arXiv:1205.3005)."}, "notes": ["The bands, and so the gap, were made self-consistent with spin–orbit coupling, with no atom moved.", "Coordinates of k are in the reciprocal axes of the conventional cell.", "The remaining notes are on the crystal's structure and ground state.", "The gap in r²SCAN is typically 20 to 30% too narrow, by our tests."], "structure": {"cell": {"a": 5.221, "b": 9.092, "c": 5.181, "beta": 109}, "sites": [["Li", "2a", 0, 0, 0], ["Li", "2a", 0, 0.3188, 0], ["Li", "2a", 0, 0.6851, 0], ["Li", "2b", 0, 0.1646, 0.5], ["Bi", "2b", 0, 0.4986, 0.5], ["Ga", "2b", 0, 0.8321, 0.5], ["O", "4c", 0.2254, 0.6715, 0.7366], ["O", "4c", 0.2387, 0.8371, 0.2661], ["O", "4c", 0.2416, 0.9851, 0.7335]], "relaxed_in": "r²SCAN", "starting_structure": "a calculated one from the Open Quantum Materials Database"}, "values": {"r²SCAN_gap_without_the_coupling_eV": 2.77, "r²SCAN_gap_with_the_coupling_eV": 2.79, "valence_top_at": "near k = (0.52, 0.52, −0.17)", "conduction_bottom_at": "Γ", "valence_spin_splitting_meV": 3, "conduction_spin_splitting_meV": 0, "conduction_spin_splitting_coefficient_α_eV_Å": "under 0.05"}, "ground_state": {"method": "r²SCAN", "program": "dft", "energy_above_hull_meV_per_atom": 9, "magnetic_order": "none"}, "notes_on_the_results": {"notes": ["Without the coupling, neither edge is a threefold level that lies clear of the other bands, so no split-off energy is given.", "Spins at the valence edge: the band's two branches lie 2.6 meV apart. The edge is a valley away from the k-points at which time reversal makes them meet, so it has no linear coefficient. Of such points the band comes nearest to the edge at the zone-boundary point k = (0, 1, 0), 21 meV lower, near which its branches part by 2αk, with α of 0.05 eV Å roughly along [2 0 3], under 0.05 along [0 1 0], and next to nothing at right angles to both.", "Spins at the conduction edge: the band's two branches lie within 1 meV of each other. Near Γ they have no splitting that is linear in k, or one with a coefficient under 0.05 eV Å."]}, "run_times": {"this_property": ["r²SCAN+SOC single point with band energies (12 atoms, 100 k-points, with a search for the band edges over many further k-points): 12 s on 16 vCPUs (AMD EPYC)."]}}